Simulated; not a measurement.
{"formula": "RbSO2F", "space_group": "P2_1/m", "property": "effective masses", "method": {"name": "r²SCAN without spin–orbit coupling or phonons, as the bare bands' conductivity masses, averaged over each edge's carriers at 300 K", "program": "The DFT code and BoltzTraP2 26.3.1", "known_error": "We have no test on bands as narrow as its holes', whose masses depend strongly on the functional, and whose real carriers often hop as small polarons, while in our tests the electrons' masses of 12 semiconductors were 8% off HSE06's."}, "notes": ["A carrier's mass is the harmonic mean over directions.", "The distance to the next band is the least at one k-point, among the states within 0.1 eV of the edge.", "Values are capped at 50 mₑ. A heavier mass is only rough, and the interpolation's noise can make it far too light.", "Coordinates of k are in the reciprocal axes of the conventional cell.", "The remaining notes are on the crystal's structure and ground state.", "The gap in r²SCAN is typically 20 to 30% too narrow, by our tests."], "values": {"electron_mass_mₑ": 1.9, "electron_masses_by_direction_mₑ": {"along a": 0.67, "along b": 12, "normal to the ab plane": "over 50"}, "electron_density_of_states_mass_mₑ": 5.9, "effective_density_of_conduction_states_at_300_K_per_cm3": 3.6e+20, "conduction_bottom_at": "zone-boundary point k = (0.5, 0, −0.5)", "distance_to_the_next_conduction_band_eV": 0.0, "hole_mass_mₑ": 4.8, "hole_masses_by_direction_mₑ": {"at 22° from [10−1]": 2.5, "along [101]": 6.4, "along b": 13}, "hole_density_of_states_mass_mₑ": 7.7, "effective_density_of_valence_states_at_300_K_per_cm3": 5.4e+20, "valence_top_at": "near k = (0.5, 0.22, −0.5)", "distance_to_the_next_valence_band_eV": 0.0}, "structure": {"cell": {"a": 4.78, "b": 5.918, "c": 7.058, "beta": 106.19}, "sites": [["Rb", "2e", 0.1623, 0.25, 0.2852], ["S", "2e", 0.3966, 0.25, 0.8243], ["O", "4f", 0.3308, 0.0447, 0.7026], ["F", "2e", 0.7831, 0.25, 0.8737]], "relaxed_in": "r²SCAN", "starting_structure": "a calculated one from the Materials Project"}, "ground_state": {"method": "r²SCAN", "program": "dft", "energy_above_hull_meV_per_atom": 53, "magnetic_order": "none"}, "notes_on_the_results": {"notes": ["Electrons, whose edge lies at the zone-boundary point k = (0.5, 0, −0.5): 0.67 mₑ along a, 12.5 along b and 58 normal to the ab plane, with a harmonic mean of 1.88. Their density-of-states mass, with all bands and valleys, is 5.95 mₑ. At the edge's own wavevector, the next band lies 0.13 eV higher. Among the states within 0.1 eV of the edge, that vertical distance falls to zero.", "The valence band comes within 0.02 eV of its top at the zone-boundary point k = (0.5, 0, −0.5) too."]}, "run_times": {"this_property": ["r²SCAN single point with band energies, 2 runs (10 atoms, 48 k-points): 5 s (bands at 1 k-point) and 17 s (bands at 84 k-points) on 4 vCPUs (AMD EPYC).", "r²SCAN single point with band energies, 4 runs (10 atoms, 48 k-points): from 7 s (bands at 259 k-points) to 13 s (bands at 320 k-points) on 16 vCPUs (AMD EPYC), summing to 38 s.", "BoltzTraP2, band interpolation and Boltzmann transport (10 atoms, 4 bands, 587 irreducible k-points): 7 s on 4 vCPUs (AMD EPYC).", "Together these used 12 vCPU-minutes."]}}